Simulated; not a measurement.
{"fragment": "SiH3SiH2", "formula": "Si2H5", "covered_by": "Cl*, 11 in the cell, or 9.5 a nm²", "face": "NiSi₂(111)", "about": "Part of a network of reactions for the thermal atomic layer deposition of NiSi2 on itself. The slab was cut from the crystal at rev-vdW-DF2's lattice (a = 5.437 Å), and is 10.9 Å thick, with its lowest 50% of atoms held and Si outermost. In rev-vdW-DF2 it had the lowest surface energy of 18 endings of 9 low-index faces that aren't polar, each in its smallest cell, at chemical potentials midway between those of the film's equilibria with its two neighbouring solids. In rev-vdW-DF2's tests of this slab with Cl, CO and an adatom, a finer k-mesh than the energies' moved an energy of adsorption by up to 0.02 eV (2.5%), a wider cell (where the site was the same) by 0.009 eV (1.1%), and more held layers by 0.01 eV (1.2%), where the percentages are of those energies' mean size.", "method": "Plane-wave PAW DFT in our DFT code. rev-vdW-DF2 made the structures and vibrations, from starts that learned potentials proposed, and r²SCAN+rVV10, optB88-vdW and RPBE are single points on those structures. optB88-vdW is close kin to rev-vdW-DF2, so their agreement shows little. RPBE has no dispersion, so it binds large fragments too weakly, to the slab and to each other. A star marks what is adsorbed. Energies are electronic, with no zero-point energy unless they say so. PET-MAD ran with D3 dispersion. The slab is Ni36Si72, with its lowest 54 atoms held, in a cell of 1.15 nm² by 30 Å, with a dipole correction. Its k-mesh is 2×2 shifted for structures and 3×3 shifted for energies, which are extrapolated from a Gaussian smearing of 0.2 eV. Each energy had a search for lower electronic states. rev-vdW-DF2's also tested for a magnet, and the other methods have spin only where it found one. In a bond or a structure the slab's atoms are marked (s) and the layer's (l), and z is from the slab's highest atom under the layer alone. Atoms count as bonded within 1.22 times the sum of their covalent radii plus 0.1 Å, and hollows of different stacking aren't told apart. Wavenumbers are with the slab held still, so by the reduced mass the stretch of a bond to one of its atoms is too low, by up to about half where that atom is much the lighter. The layer is held still too, so the stretch of a heavy atom's bond to one of its light atoms can be several times too low. The layer's copies are spectators, and whatever the equation names is added to them. Every structure has that same count, which stay whole on the slab but are arranged anew, and its energy is taken against the layer alone, as its own search arranged it, which needn't be the lowest way. What is added can squeeze the spectators into the rest of a small cell, which can cost more than on a wide face at this coverage. Only a metal atom that is added, bare or in a complex, may bond to spectators, and not if one of its ligands is their like. Any other bond to one counts as another species, and so as another step. Whether such a layer would form, or last at a process's temperature, isn't tested here.", "the_layer_alone_in_rev-vdW-DF2": {"copies_by_their_bonds": {"Cl to 1 Si": 9, "Cl to 1 Ni and 1 Si": 2}, "it_rebuilds_the_face": "It moves atoms of the slab by up to about 1.1 Å."}, "known_errors": ["Against 9 binding energies of H, O and small molecules on Ru, Rh and Ir, derived from measurements, the mean absolute error was 0.33 eV (29% of the mean size) in rev-vdW-DF2, 0.49 (43%) in r²SCAN+rVV10, 0.33 (29%) in optB88-vdW and 0.29 (25%) in RPBE. In rev-vdW-DF2, all of them were too strong. RPBE's error is mostly that of NH₃ and two alkanes, which it binds too weakly or not at all. In rev-vdW-DF2, 7 differences between them of over 0.2 eV (0.61 on average) were 25% off, and 100% had the right sign. So rev-vdW-DF2 missed our pass mark (0.2 eV and 25%, with differences under 50% off and 85% right in sign). Trends between faces are barely tested. No measured case had a halogen, a precursor or a large ligand, or was on Mo or a compound.", "That check is of clean faces. Among spectators only two values were checked, water's binding among O on Ru and CO's barrier to burning among O on Rh (with 0.44 of a layer, against the measured 0.5), and the mean absolute error was 0.18 eV (20% of the mean size) in rev-vdW-DF2, 0.33 (37%) in r²SCAN+rVV10, 0.18 (21%) in optB88-vdW and 0.27 (30%) in RPBE. These are too few for a pass.", "A lower arrangement may exist. A fragment that is no step's reactant has seldom had such a start.", "Of 161 random states and tops on covered faces, a search twice as long from another seed found one lower by over 0.1 eV for 29 (18%), by 1.12 eV at most, and only a higher one for 25. It found one for 1 of the 2 that had none.", "In 14 random cases with no spin in the narrower cells, VASP's r²SCAN+rVV10 gave the saddles' heights over their two ends within 0.008 eV of this program's on average (1.0% of their mean size), and 0.04 eV at worst."], "search": "The learned potential PET-MAD relaxed 121 starts, and then 64 changes to the lowest. Some were set aside, as a spectator rose out of contact with the slab (30 starts); one of the slab's atoms left its site (15 starts); it bonded to a spectator (4 starts); it broke up (2 starts). Another learned potential relaxed the lowest again. DFT relaxed 3 of the proposed structures.", "reaction": "2 SiH4(g) → SiH3SiH2* + 1.5 H2(g)", "its_energy_eV": {"covered": {"rev-vdW-DF2": 0.52, "r²SCAN+rVV10": 0.59, "optB88-vdW": 0.48, "RPBE": 1.86, "range": "1.38 eV, 160% of their mean size (0.11 eV without RPBE)", "signs": "agree"}, "clean": {"rev-vdW-DF2": -0.72, "r²SCAN+rVV10": -0.79, "optB88-vdW": -0.75, "RPBE": -0.15}}, "rise_from_the_clean_face_eV": {"rev-vdW-DF2": 1.24, "r²SCAN+rVV10": 1.39, "optB88-vdW": 1.22, "RPBE": 2.01, "range": "0.79 eV, 54% of their mean size (0.17 eV without RPBE)", "signs": "agree"}, "in_rev-vdW-DF2": {"bonded": "Si to 1 Si", "bonded_on_the_clean_face": "Si to 1 Si", "bonds_to_the_slab_Å": {"Si1–Si(s)": [2.42]}, "own_bonds_Å": {"Si1–H2": 1.49, "Si1–H3": 1.49, "Si1–Si4": 2.35, "Si4–H5": 1.49, "Si4–H6": 1.49, "Si4–H7": 1.5}, "bader_charge_e": 0.24, "bader_charges_e": {"Si1": 1.35, "H2": -0.62, "H3": -0.61, "Si4": 2.04, "H5": -0.64, "H6": -0.64, "H7": -0.64}, "work_function_eV": {"the_layer_alone": 5.68, "with_it": 5.46}, "wavenumbers_cm-1": "59 98 134 141 215 221 333 423 488 491 671 688 831 868 912 920 2123 2167 2172 2188 2212", "to_the_nearest_spectators_Å": ["H2–Cl(l) 2.60", "H3–Cl(l) 2.74", "H2–Cl(l) 2.75"], "structure_Å": "Si1 0.00 0.00 1.81; H2 -0.38 1.42 2.05; H3 -1.20 -0.85 2.06; Si4 1.49 -0.50 3.56; H5 2.56 0.52 3.72; H6 2.05 -1.88 3.52; H7 0.56 -0.40 4.73; Si(s) 0.13 -0.13 -0.60; Cl(l) -0.51 3.58 0.61; Cl(l) -3.83 -0.67 1.32; Cl(l) -2.97 2.34 1.97"}, "notes_on_the_results": {"doubts": ["SiH3SiH2*, with the layer, moves an atom of the slab by about 1.1 Å, so it doesn't simply lie on the face as that was cut."]}, "run_times": ["a search for a fragment's layers with the learned potential PET-MAD (126 atoms): 3,204 s on 16 vCPUs (AMD EPYC).", "anneals by molecular dynamics, and relaxations with a learned potential, and not DFT (119 atoms): 71 s on one shared H100.", "relaxations with a learned potential, and not DFT, 2 runs (119 to 126 atoms): 1 s each on one shared H100.", "rev-vdW-DF2 relaxation of a slab in our DFT code, 8 runs (119 to 126 atoms): 71 to 208 s each on 16 vCPUs (AMD EPYC, Intel Xeon).", "rev-vdW-DF2 single point on a slab in our DFT code, with a search for lower electronic states, 4 runs (119 to 126 atoms): 76 to 502 s each on 16 vCPUs (AMD EPYC, Intel Xeon).", "a search for a fragment's poses with the learned potential PET-MAD (115 atoms): 299 s on 16 vCPUs (AMD EPYC).", "a search for a fragment's poses among spectators with the learned potential PET-MAD (126 atoms): 904 s on 16 vCPUs (AMD EPYC).", "r²SCAN+rVV10 single point on a slab in our DFT code, with a search for lower electronic states, 2 runs (119 to 126 atoms): 258 to 430 s each on 16 vCPUs (AMD EPYC, Intel Xeon).", "optB88-vdW single point on a slab in our DFT code, with a search for lower electronic states, 2 runs (119 to 126 atoms): 54 to 74 s each on 16 vCPUs (AMD EPYC).", "RPBE single point on a slab in our DFT code, with a search for lower electronic states, 2 runs (119 to 126 atoms): 58 to 111 s each on 16 vCPUs (AMD EPYC, Intel Xeon).", "rev-vdW-DF2 force constants of an adsorbate by finite differences in our DFT code, 2 runs (126 atoms): 438 to 639 s each on 16 vCPUs (Intel Xeon)."]}